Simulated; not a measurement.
{"material": "Ti₃Rh₅ on Si(110)", "family": "metallic compounds on silicon and germanium", "design": {"semiconductor": "Si", "face": "(110)", "contact": "Ti3Rh5"}, "name": "Ti₃Rh₅ on Si(110)", "semiconductor": "Si", "semiconductor_face": "(110)", "contact": "Ti3Rh5", "contact_structure": "relaxed from COD 1523696", "contact_space_group": "Pbam", "spin": "none, so any magnetic order is left out", "terminating_element": null, "segregated_element": null, "method": "Periodic cells of alternating semiconductor and contact, each with two interfaces and its own orientation of the contact, which takes the strain. The learned potential PET-MAD chose each cell's endings and arrangement. Our DFT code then relaxed all but the semiconductor's middle in r²SCAN (PAW, 480 eV). A barrier joins r²SCAN's Fermi level to the bulk's HSE06 band edges through the electrostatic potential in that middle, with spin–orbit coupling in the valence edge. It and the interface energy are means of the cell's two interfaces. The interface energy is against the bulk semiconductor and the strained contact, whose strain energy is the learned potential's, at the chemical potentials given, and against the pure element for any added atoms. A relaxation has settled once its forces are under 0.12 eV/Å and the next step promises under 0.03 eV, or once they are under 0.35 eV/Å and two steps have gained under 0.03 eV.", "check_against_measurements": {"summary": "This method failed its comparison with measurements on such contacts. Against published barriers of 12 compound contacts on Si and Ge, half of them sputtered nitrides and most with one reading, it was 0.30 eV off (root mean square). The difference between two contacts was 0.36 eV off, which is worse than the 0.26 eV of predicting none, and had the right sign in only 7 of 18 pairs that differ by 0.2 eV or more. Three of the nitrides, including the worst miss, had an amorphous layer at the interface, which the calculation lacks, but it fails without them too. SiGe and interface energies are unchecked. So these values are this method's, and aren't known to be a real contact's.", "properties": {}}, "notes": ["every interface is clean and at 0 K; the search lets the outer 3 to 4 Å of each crystal mix, which for a reactive metal can take up most or all of the contact, as that may be only 11 Å thick", "the search is short and can miss the lowest arrangement, and the barriers have no image lowering or band bending", "the k-mesh is shifted to leave out the zone's centre, so states at a band's very edge aren't sampled; a negative barrier means that the Fermi level lies in the band, and its size is rough", "VASP supplied the band edges' small steps from the k-mesh to the true extrema, and the spin–orbit shift"], "caution": "Some of these results are doubtful; see the notes after them.", "electron_barrier_eV": 0.63, "hole_barrier_eV": 0.49, "hse06_band_gap_eV": 1.12, "interface_energy_J_per_m2": -0.55, "values_are": "means over the cells", "cells_without_a_result": 0, "barrier_standard_error_eV": 0.1, "barrier_standard_error_is": "from the 0.14 eV by which such a contact's cells usually scatter", "chemical_potentials_against_the_elements_eV": {"Si": 0.0, "Ti": -1.12, "Rh": -0.67}, "cells": [{"contact_face": "(010)", "contact_strains_percent": [1.3, -6.4], "area_angstrom2": 41.8, "formula": "Rh33Si53Ti16", "electron_barrier_eV": 0.59, "hole_barrier_eV": 0.53, "interface_energy_J_per_m2": -0.6, "rough_electron_barriers_at_the_semiconductors_upper_and_lower_faces_from_the_field_in_its_middle_eV": [0.51, 0.67], "k_mesh": [4, 4, 1], "largest_force_eV_per_angstrom": 0.063, "relaxation_settled": true, "thickest_mixed_layer_angstrom": 2.4, "contact_atoms": 49, "contact_atoms_over_3.6_angstrom_from_the_semiconductors": 24, "structure_from_the_learned_potential": {"lattice_angstrom": [[3.846, 5.44, 0.0], [-3.846, 5.44, 0.0], [-1.514, -1.804, 40.434]], "species": ["Ti", "Ti", "Rh", "Rh", "Ti", "Ti", "Rh", "Rh", "Rh", "Si", "Si", "Rh", "Si", "Rh", "Si", "Rh", "Si", "Si", "Si", "Si", "Si", "Si", "Si", "Si", "Si", "Si", "Si", "Si", "Si", "Si", "Si", "Si", "Si", "Si", "Si", "Si", "Si", "Si", "Si", "Si", "Si", "Si", "Si", "Si", "Si", "Si", "Si", "Si", "Si", "Si", "Si", "Si", "Si", "Si", "Si", "Si", "Si", "Si", "Si", "Si", "Rh", "Rh", "Si", "Rh", "Rh", "Si", "Si", "Rh", "Si", "Si", "Ti", "Ti", "Rh", "Rh", "Rh", "Rh", "Ti", "Ti", "Rh", "Rh", "Ti", "Ti", "Rh", "Rh", "Rh", "Rh", "Ti", "Ti", "Rh", "Rh", "Ti", "Ti", "Rh", "Rh", "Rh", "Rh", "Ti", "Ti", "Rh", "Rh", "Rh", "Rh"], "cartesian_positions_angstrom": [[-2.363, 4.091, -15.513], [1.53, 3.947, -15.441], [1.502, 6.529, -15.108], [-2.334, 6.736, -15.032], [-0.608, 2.28, -13.848], [-0.205, 7.724, -13.811], [-0.3, 10.403, -13.654], [-0.53, 4.985, -13.614], [1.51, 3.218, -12.846], [-2.315, 6.164, -12.751], [1.531, 5.944, -12.729], [1.453, 8.555, -11.664], [-0.232, 4.003, -11.382], [-0.065, 1.486, -11.212], [-0.784, 8.348, -11.127], [1.864, 4.978, -10.66], [-3.431, 4.831, -10.086], [1.803, 7.173, -9.768], [-1.976, 6.949, -9.684], [-0.141, 5.509, -9.451], [0.046, 9.541, -7.792], [1.919, 2.762, -7.688], [1.923, 8.155, -7.646], [-0.023, 4.09, -7.613], [-1.922, 6.822, -5.776], [1.931, 6.774, -5.76], [-3.831, 5.436, -5.819], [-0.01, 5.459, -5.729], [0.0, 9.519, -3.846], [0.0, 4.08, -3.846], [1.923, 2.72, -3.846], [-1.923, 2.72, -3.846], [-1.923, 6.8, -1.923], [1.923, 6.8, -1.923], [-3.846, 5.44, -1.923], [0.0, 5.44, -1.923], [0.0, 9.519, 0.0], [0.0, 4.08, 0.0], [-1.923, 8.159, 0.0], [-1.923, 2.72, 0.0], [-1.923, 6.8, 1.923], [1.923, 6.8, 1.923], [-3.846, 5.44, 1.923], [0.0, 5.44, 1.923], [0.0, 9.519, 3.846], [0.0, 4.08, 3.846], [-1.923, 8.159, 3.846], [-1.923, 2.72, 3.846], [-1.927, 6.794, 5.822], [1.919, 6.799, 5.758], [-3.851, 5.462, 5.741], [-0.005, 5.46, 5.742], [0.016, 4.045, 7.589], [-0.026, 9.486, 7.589], [-1.929, 2.747, 7.656], [-1.928, 8.143, 7.789], [1.917, 6.92, 9.61], [0.588, 4.941, 9.632], [3.243, 4.939, 9.631], [-1.926, 8.009, 10.298], [0.034, 1.25, 11.148], [-0.045, 6.69, 11.15], [-1.929, 5.162, 11.246], [0.237, 3.947, 11.758], [-0.249, 9.385, 11.756], [1.919, 7.972, 11.783], [1.91, 5.636, 12.876], [-1.93, 6.34, 13.284], [1.916, 3.268, 13.393], [-1.931, 4.014, 13.623], [-0.345, 1.982, 14.018], [0.328, 7.423, 14.023], [-0.12, 10.134, 14.515], [0.105, 4.692, 14.516], [1.917, 2.881, 15.681], [-1.93, 3.069, 15.838], [-1.931, 5.754, 15.826], [1.917, 5.736, 15.83], [0.016, 6.755, 16.914], [-0.028, 1.314, 16.915], [-0.09, 9.338, 17.311], [0.08, 3.9, 17.306], [1.919, 5.266, 18.405], [-1.931, 5.22, 18.317], [-1.931, 7.961, 18.556], [1.92, 7.972, 18.589], [-0.011, 6.635, 19.609], [-0.0, 1.192, 19.613], [-0.006, 9.476, 19.994], [-0.006, 4.041, 19.988], [1.913, 3.054, 21.168], [-1.925, 3.048, 21.173], [-1.933, 5.77, 21.141], [1.923, 5.771, 21.168], [-0.006, 7.485, 22.319], [-0.004, 2.04, 22.364], [-0.005, 10.346, 22.709], [-0.006, 4.897, 22.658], [1.941, 3.541, 23.791], [-1.954, 3.53, 23.798], [-1.88, 6.246, 23.962], [1.871, 6.268, 23.993]]}, "structure_relaxed_in_r2scan": {"lattice_angstrom": [[3.846, 5.44, 0.0], [-3.846, 5.44, 0.0], [-1.478, -1.839, 40.457]], "species": ["Ti", "Ti", "Rh", "Rh", "Ti", "Ti", "Rh", "Rh", "Rh", "Si", "Si", "Rh", "Si", "Rh", "Si", "Rh", "Si", "Si", "Si", "Si", "Si", "Si", "Si", "Si", "Si", "Si", "Si", "Si", "Si", "Si", "Si", "Si", "Si", "Si", "Si", "Si", "Si", "Si", "Si", "Si", "Si", "Si", "Si", "Si", "Si", "Si", "Si", "Si", "Si", "Si", "Si", "Si", "Si", "Si", "Si", "Si", "Si", "Si", "Si", "Si", "Rh", "Rh", "Si", "Rh", "Rh", "Si", "Si", "Rh", "Si", "Si", "Ti", "Ti", "Rh", "Rh", "Rh", "Rh", "Ti", "Ti", "Rh", "Rh", "Ti", "Ti", "Rh", "Rh", "Rh", "Rh", "Ti", "Ti", "Rh", "Rh", "Ti", "Ti", "Rh", "Rh", "Rh", "Rh", "Ti", "Ti", "Rh", "Rh", "Rh", "Rh"], "cartesian_positions_angstrom": [[-2.396, 4.021, -15.53], [1.497, 3.912, -15.446], [1.463, 6.53, -15.153], [-2.356, 6.681, -15.057], [-0.658, 2.253, -13.83], [-0.24, 7.701, -13.797], [-0.33, 10.374, -13.632], [-0.593, 4.965, -13.612], [1.463, 3.212, -12.864], [-2.356, 6.17, -12.759], [1.476, 5.882, -12.737], [1.449, 8.52, -11.651], [-0.279, 4.033, -11.386], [-0.08, 1.458, -11.189], [-0.795, 8.34, -11.185], [1.866, 4.931, -10.656], [-3.406, 4.827, -10.097], [1.779, 7.141, -9.749], [-1.988, 6.959, -9.666], [-0.128, 5.516, -9.445], [0.073, 9.543, -7.786], [1.946, 2.766, -7.678], [1.946, 8.146, -7.637], [-0.002, 4.089, -7.598], [-1.919, 6.824, -5.768], [1.938, 6.772, -5.75], [-3.824, 5.435, -5.814], [-0.006, 5.459, -5.722], [0.0, 9.519, -3.846], [0.0, 4.08, -3.846], [1.923, 2.72, -3.846], [-1.923, 2.72, -3.846], [-1.923, 6.8, -1.923], [1.923, 6.8, -1.923], [-3.846, 5.44, -1.923], [0.0, 5.44, -1.923], [0.0, 9.519, 0.0], [0.0, 4.08, 0.0], [-1.923, 8.159, 0.0], [-1.923, 2.72, 0.0], [-1.923, 6.8, 1.923], [1.923, 6.8, 1.923], [-3.846, 5.44, 1.923], [0.0, 5.44, 1.923], [0.0, 9.519, 3.846], [0.0, 4.08, 3.846], [-1.923, 8.159, 3.846], [-1.923, 2.72, 3.846], [-1.924, 6.803, 5.809], [1.922, 6.802, 5.754], [-3.843, 5.465, 5.735], [-0.006, 5.465, 5.735], [0.018, 4.059, 7.584], [-0.022, 9.499, 7.585], [-1.925, 2.743, 7.652], [-1.925, 8.154, 7.769], [1.92, 6.887, 9.591], [0.509, 4.962, 9.655], [3.332, 4.961, 9.656], [-1.927, 8.083, 10.262], [0.056, 1.262, 11.164], [-0.063, 6.701, 11.165], [-1.928, 5.147, 11.178], [0.248, 3.963, 11.785], [-0.257, 9.403, 11.788], [1.919, 7.987, 11.756], [1.916, 5.646, 12.896], [-1.928, 6.335, 13.251], [1.918, 3.276, 13.382], [-1.93, 4.018, 13.613], [-0.341, 1.997, 13.94], [0.33, 7.438, 13.943], [-0.096, 10.135, 14.552], [0.084, 4.692, 14.55], [1.917, 2.884, 15.653], [-1.931, 3.046, 15.828], [-1.927, 5.771, 15.813], [1.916, 5.744, 15.791], [0.015, 6.762, 16.915], [-0.029, 1.319, 16.913], [-0.096, 9.356, 17.299], [0.084, 3.913, 17.294], [1.917, 5.309, 18.395], [-1.929, 5.249, 18.326], [-1.931, 7.992, 18.544], [1.921, 7.997, 18.57], [-0.009, 6.646, 19.594], [0.001, 1.205, 19.6], [-0.007, 9.472, 19.985], [-0.002, 4.038, 19.979], [1.915, 3.033, 21.189], [-1.926, 3.035, 21.177], [-1.934, 5.75, 21.12], [1.924, 5.746, 21.156], [-0.002, 7.435, 22.314], [-0.009, 1.999, 22.356], [-0.012, 10.285, 22.724], [-0.006, 4.839, 22.685], [1.926, 3.442, 23.807], [-1.954, 3.437, 23.814], [-1.897, 6.146, 23.916], [1.884, 6.166, 23.948]]}}, {"contact_face": "(010)", "contact_strains_percent": [1.3, -6.4], "area_angstrom2": 62.8, "formula": "Rh57Si78Ti29", "electron_barrier_eV": 0.67, "hole_barrier_eV": 0.45, "interface_energy_J_per_m2": -0.5, "k_mesh": [4, 4, 1], "largest_force_eV_per_angstrom": 0.085, "relaxation_settled": true, "thickest_mixed_layer_angstrom": 2.7, "contact_atoms": 86, "contact_atoms_over_3.6_angstrom_from_the_semiconductors": 52, "structure_from_the_learned_potential": {"lattice_angstrom": [[3.846, 5.44, 0.0], [-7.693, 5.44, 0.0], [-4.686, 0.967, 43.276]], "species": ["Ti", "Ti", "Ti", "Rh", "Rh", "Rh", "Ti", "Ti", "Ti", "Rh", "Rh", "Rh", "Si", "Si", "Rh", "Rh", "Si", "Rh", "Si", "Si", "Rh", "Si", "Rh", "Si", "Si", "Si", "Si", "Si", "Si", "Si", "Si", "Si", "Si", "Si", "Si", "Si", "Si", "Si", "Si", "Si", "Si", "Si", "Si", "Si", "Si", "Si", "Si", "Si", "Si", "Si", "Si", "Si", "Si", "Si", "Si", "Si", "Si", "Si", "Si", "Si", "Si", "Si", "Si", "Si", "Si", "Si", "Si", "Si", "Si", "Si", "Si", "Si", "Si", "Si", "Si", "Si", "Si", "Si", "Si", "Si", "Si", "Si", "Si", "Si", "Si", "Si", "Si", "Si", "Si", "Rh", "Si", "Si", "Rh", "Rh", "Rh", "Si", "Si", "Rh", "Si", "Rh", "Ti", "Ti", "Rh", "Si", "Rh", "Rh", "Rh", "Ti", "Ti", "Ti", "Rh", "Rh", "Rh", "Rh", "Rh", "Rh", "Ti", "Ti", "Ti", "Rh", "Rh", "Rh", "Ti", "Ti", "Ti", "Rh", "Rh", "Rh", "Rh", "Rh", "Rh", "Ti", "Ti", "Ti", "Rh", "Rh", "Rh", "Rh", "Rh", "Rh", "Ti", "Ti", "Ti", "Rh", "Rh", "Rh", "Ti", "Ti", "Ti", "Rh", "Rh", "Rh", "Rh", "Rh", "Rh", "Ti", "Ti", "Ti", "Rh", "Rh", "Rh", "Rh", "Rh", "Rh"], "cartesian_positions_angstrom": [[1.191, 4.749, -15.433], [-4.022, 2.923, -15.426], [-5.297, 6.597, -15.393], [-1.595, 3.787, -15.052], [-0.254, 0.271, -15.021], [-2.754, 7.376, -15.006], [-2.48, 9.621, -14.002], [-1.048, 5.838, -13.876], [0.105, 2.525, -13.763], [-4.973, 8.654, -13.634], [1.47, 6.965, -13.634], [-3.672, 5.083, -13.531], [3.027, 5.423, -12.692], [-3.262, 7.208, -12.673], [-0.962, 8.083, -12.632], [-6.153, 6.259, -12.66], [-2.04, 3.663, -12.576], [0.704, 4.584, -12.219], [-4.809, 4.675, -11.444], [0.623, 6.893, -11.426], [-3.27, 9.269, -11.38], [-5.583, 8.368, -11.298], [-1.696, 5.682, -11.221], [-2.424, 7.552, -9.954], [0.156, 4.953, -9.846], [-7.605, 5.405, -9.63], [-3.674, 5.471, -9.6], [-5.693, 6.821, -9.54], [1.872, 6.595, -9.504], [-1.928, 8.253, -7.744], [-1.967, 2.642, -7.69], [-3.803, 4.107, -7.696], [-0.02, 3.947, -7.732], [-3.838, 9.607, -7.622], [1.984, 2.743, -7.628], [-1.904, 6.822, -5.832], [-5.747, 6.799, -5.743], [-1.949, 1.336, -5.746], [-3.823, 5.45, -5.764], [0.004, 0.044, -5.714], [-0.018, 5.403, -5.829], [-3.846, 4.08, -3.846], [-3.846, 9.519, -3.846], [0.0, 4.08, -3.846], [-1.923, 8.159, -3.846], [1.923, 2.72, -3.846], [-1.923, 2.72, -3.846], [-1.923, 6.8, -1.923], [-5.77, 6.8, -1.923], [-1.923, 1.36, -1.923], [-3.846, 5.44, -1.923], [0.0, 0.0, -1.923], [0.0, 5.44, -1.923], [-3.846, 4.08, 0.0], [-3.846, 9.519, 0.0], [0.0, 4.08, 0.0], [-1.923, 8.159, 0.0], [1.923, 2.72, 0.0], [-1.923, 2.72, 0.0], [-1.923, 6.8, 1.923], [-5.77, 6.8, 1.923], [-1.923, 1.36, 1.923], [-3.846, 5.44, 1.923], [0.0, 0.0, 1.923], [0.0, 5.44, 1.923], [-3.846, 4.08, 3.846], [-3.846, 9.519, 3.846], [0.0, 4.08, 3.846], [-1.923, 8.159, 3.846], [1.923, 2.72, 3.846], [-1.923, 2.72, 3.846], [-1.903, 6.804, 5.766], [-5.784, 6.786, 5.735], [-1.939, 1.341, 5.779], [-3.83, 5.47, 5.74], [-0.012, -0.007, 5.776], [-0.016, 5.408, 5.829], [1.882, 2.75, 7.594], [-1.889, 8.192, 7.661], [-3.784, 4.101, 7.632], [-3.853, 9.487, 7.688], [-1.941, 2.619, 7.755], [-0.061, 4.043, 7.804], [-5.967, 6.875, 9.498], [-3.693, 5.282, 9.674], [-3.854, 10.698, 9.711], [1.865, 6.7, 9.73], [-1.806, 7.329, 9.839], [0.023, 5.151, 9.938], [-3.992, 7.345, 10.818], [-4.264, 3.394, 10.907], [0.232, 2.24, 11.138], [-1.864, 5.51, 11.347], [-2.043, 2.665, 11.679], [-2.957, 9.946, 11.846], [2.548, 3.642, 11.893], [-4.535, 5.534, 12.262], [0.385, 4.295, 12.364], [0.131, 6.654, 12.46], [-6.106, 7.081, 13.013], [2.844, 6.047, 13.14], [-3.051, 7.777, 13.183], [-4.516, 3.355, 13.26], [-1.897, 4.241, 13.54], [-4.914, 9.287, 14.286], [-3.542, 5.708, 14.407], [-2.421, 2.078, 14.473], [-6.181, 4.86, 14.738], [0.245, 3.007, 14.859], [-0.961, 6.544, 14.953], [-0.402, 0.711, 15.77], [-1.678, 4.336, 15.96], [-2.938, 7.998, 15.804], [0.924, 5.224, 16.048], [-4.255, 3.473, 16.054], [-5.524, 7.066, 15.954], [-4.863, 9.297, 17.066], [-2.327, 2.068, 17.129], [-3.617, 5.743, 17.114], [-6.297, 4.766, 17.424], [0.13, 2.907, 17.463], [-1.15, 6.594, 17.498], [0.43, 5.067, 18.632], [-0.855, 8.756, 18.666], [-5.978, 6.889, 18.631], [2.982, 5.969, 18.62], [-2.13, 4.186, 18.678], [-3.409, 7.827, 18.653], [2.007, 3.595, 19.806], [0.715, 7.225, 19.808], [-4.384, 5.444, 19.83], [-3.252, 9.924, 20.188], [-0.678, 2.636, 20.188], [-1.952, 6.293, 20.208], [-6.455, 6.732, 21.248], [-0.052, 4.909, 21.242], [-1.336, 8.558, 21.252], [2.515, 5.825, 21.425], [-2.614, 4.0, 21.449], [-3.896, 7.65, 21.44], [1.886, 3.572, 22.48], [0.604, 7.184, 22.48], [-4.515, 5.381, 22.488], [-3.122, 9.965, 22.871], [-0.55, 2.694, 22.869], [-1.835, 6.326, 22.871], [2.979, 5.998, 24.053], [-2.127, 4.175, 24.047], [-3.416, 7.814, 24.03], [0.423, 5.086, 24.032], [-0.844, 8.717, 24.032], [-5.974, 6.904, 24.026], [2.685, 3.843, 25.221], [-2.449, 2.043, 25.239], [-3.702, 5.66, 25.206], [-6.168, 4.802, 25.542], [0.252, 2.967, 25.568], [-1.039, 6.622, 25.563], [-0.408, 0.727, 26.684], [-1.659, 4.338, 26.701], [-2.965, 7.968, 26.66], [0.904, 5.261, 26.804], [-4.246, 3.48, 26.856], [-5.491, 7.029, 26.834]]}, "structure_relaxed_in_r2scan": {"lattice_angstrom": [[3.846, 5.44, 0.0], [-7.693, 5.44, 0.0], [-4.711, 0.939, 43.292]], "species": ["Ti", "Ti", "Ti", "Rh", "Rh", "Rh", "Ti", "Ti", "Ti", "Rh", "Rh", "Rh", "Si", "Si", "Rh", "Rh", "Si", "Rh", "Si", "Si", "Rh", "Si", "Rh", "Si", "Si", "Si", "Si", "Si", "Si", "Si", "Si", "Si", "Si", "Si", "Si", "Si", "Si", "Si", "Si", "Si", "Si", "Si", "Si", "Si", "Si", "Si", "Si", "Si", "Si", "Si", "Si", "Si", "Si", "Si", "Si", "Si", "Si", "Si", "Si", "Si", "Si", "Si", "Si", "Si", "Si", "Si", "Si", "Si", "Si", "Si", "Si", "Si", "Si", "Si", "Si", "Si", "Si", "Si", "Si", "Si", "Si", "Si", "Si", "Si", "Si", "Si", "Si", "Si", "Si", "Rh", "Si", "Si", "Rh", "Rh", "Rh", "Si", "Si", "Rh", "Si", "Rh", "Ti", "Ti", "Rh", "Si", "Rh", "Rh", "Rh", "Ti", "Ti", "Ti", "Rh", "Rh", "Rh", "Rh", "Rh", "Rh", "Ti", "Ti", "Ti", "Rh", "Rh", "Rh", "Ti", "Ti", "Ti", "Rh", "Rh", "Rh", "Rh", "Rh", "Rh", "Ti", "Ti", "Ti", "Rh", "Rh", "Rh", "Rh", "Rh", "Rh", "Ti", "Ti", "Ti", "Rh", "Rh", "Rh", "Ti", "Ti", "Ti", "Rh", "Rh", "Rh", "Rh", "Rh", "Rh", "Ti", "Ti", "Ti", "Rh", "Rh", "Rh", "Rh", "Rh", "Rh"], "cartesian_positions_angstrom": [[1.16, 4.749, -15.419], [-4.064, 2.931, -15.412], [-5.338, 6.626, -15.387], [-1.614, 3.778, -15.079], [-0.3, 0.294, -15.062], [-2.78, 7.384, -15.035], [-2.504, 9.66, -13.988], [-1.062, 5.831, -13.867], [0.104, 2.558, -13.712], [-4.962, 8.658, -13.628], [1.468, 6.998, -13.611], [-3.684, 5.091, -13.539], [3.042, 5.46, -12.69], [-3.258, 7.21, -12.69], [-0.949, 8.108, -12.687], [-6.13, 6.262, -12.638], [-2.09, 3.677, -12.56], [0.742, 4.62, -12.255], [-4.811, 4.652, -11.435], [0.582, 6.912, -11.384], [-3.274, 9.264, -11.386], [-5.585, 8.407, -11.279], [-1.662, 5.706, -11.199], [-2.433, 7.558, -9.957], [0.196, 4.921, -9.854], [-7.584, 5.392, -9.63], [-3.648, 5.444, -9.608], [-5.674, 6.822, -9.538], [1.888, 6.592, -9.5], [-1.939, 8.239, -7.732], [-1.963, 2.631, -7.674], [-3.804, 4.094, -7.692], [-0.026, 3.946, -7.728], [-3.842, 9.611, -7.622], [1.985, 2.741, -7.622], [-1.906, 6.815, -5.822], [-5.742, 6.794, -5.74], [-1.952, 1.332, -5.738], [-3.82, 5.44, -5.763], [0.002, 0.044, -5.716], [-0.018, 5.401, -5.824], [-3.846, 4.08, -3.846], [-3.846, 9.519, -3.846], [0.0, 4.08, -3.846], [-1.923, 8.159, -3.846], [1.923, 2.72, -3.846], [-1.923, 2.72, -3.846], [-1.923, 6.8, -1.923], [-5.77, 6.8, -1.923], [-1.923, 1.36, -1.923], [-3.846, 5.44, -1.923], [0.0, 0.0, -1.923], [0.0, 5.44, -1.923], [-3.846, 4.08, 0.0], [-3.846, 9.519, 0.0], [0.0, 4.08, 0.0], [-1.923, 8.159, 0.0], [1.923, 2.72, 0.0], [-1.923, 2.72, 0.0], [-1.923, 6.8, 1.923], [-5.77, 6.8, 1.923], [-1.923, 1.36, 1.923], [-3.846, 5.44, 1.923], [0.0, 0.0, 1.923], [0.0, 5.44, 1.923], [-3.846, 4.08, 3.846], [-3.846, 9.519, 3.846], [0.0, 4.08, 3.846], [-1.923, 8.159, 3.846], [1.923, 2.72, 3.846], [-1.923, 2.72, 3.846], [-1.892, 6.794, 5.746], [-5.78, 6.778, 5.724], [-1.935, 1.345, 5.778], [-3.824, 5.467, 5.744], [-0.011, -0.009, 5.773], [-0.007, 5.406, 5.823], [1.9, 2.747, 7.573], [-1.878, 8.185, 7.629], [-3.777, 4.105, 7.648], [-3.84, 9.478, 7.679], [-1.923, 2.618, 7.755], [-0.047, 4.045, 7.794], [-5.933, 6.898, 9.488], [-3.69, 5.286, 9.707], [-3.796, 10.703, 9.685], [1.9, 6.681, 9.728], [-1.813, 7.31, 9.793], [0.081, 5.133, 9.934], [-3.975, 7.367, 10.81], [-4.307, 3.367, 10.921], [0.252, 2.24, 11.118], [-1.814, 5.522, 11.302], [-2.004, 2.672, 11.653], [-2.938, 9.946, 11.847], [2.561, 3.671, 11.875], [-4.573, 5.53, 12.244], [0.39, 4.306, 12.364], [0.186, 6.667, 12.457], [-6.094, 7.128, 12.982], [2.85, 6.046, 13.174], [-3.096, 7.752, 13.215], [-4.538, 3.336, 13.257], [-1.911, 4.264, 13.528], [-4.938, 9.259, 14.301], [-3.584, 5.676, 14.444], [-2.448, 2.094, 14.489], [-6.2, 4.834, 14.757], [0.213, 3.002, 14.848], [-0.993, 6.537, 14.936], [-0.443, 0.687, 15.785], [-1.721, 4.324, 15.953], [-3.002, 7.978, 15.854], [0.888, 5.238, 16.052], [-4.31, 3.446, 16.056], [-5.586, 7.042, 15.931], [-4.893, 9.288, 17.068], [-2.351, 2.082, 17.131], [-3.652, 5.741, 17.105], [-6.308, 4.769, 17.44], [0.126, 2.899, 17.457], [-1.186, 6.585, 17.498], [0.438, 5.077, 18.625], [-0.839, 8.755, 18.662], [-5.971, 6.904, 18.642], [2.983, 5.982, 18.62], [-2.121, 4.186, 18.672], [-3.408, 7.838, 18.664], [2.039, 3.626, 19.816], [0.757, 7.245, 19.824], [-4.36, 5.457, 19.828], [-3.21, 9.944, 20.205], [-0.634, 2.66, 20.202], [-1.91, 6.306, 20.216], [-6.406, 6.754, 21.246], [-0.004, 4.933, 21.239], [-1.285, 8.573, 21.244], [2.566, 5.85, 21.44], [-2.567, 4.03, 21.454], [-3.845, 7.675, 21.448], [1.932, 3.59, 22.485], [0.649, 7.206, 22.484], [-4.477, 5.402, 22.486], [-3.088, 9.986, 22.875], [-0.52, 2.718, 22.87], [-1.81, 6.352, 22.866], [2.99, 6.005, 24.072], [-2.118, 4.184, 24.05], [-3.41, 7.818, 24.048], [0.426, 5.097, 24.029], [-0.841, 8.719, 24.027], [-5.968, 6.912, 24.031], [2.663, 3.836, 25.241], [-2.469, 2.033, 25.251], [-3.718, 5.642, 25.229], [-6.197, 4.796, 25.559], [0.228, 2.96, 25.592], [-1.074, 6.612, 25.582], [-0.457, 0.708, 26.706], [-1.704, 4.304, 26.728], [-3.02, 7.954, 26.682], [0.833, 5.254, 26.81], [-4.309, 3.458, 26.847], [-5.547, 7.004, 26.824]]}}], "notes_on_the_results": {"notes": ["the chemical potentials given are in the middle of the range that the two crystals allow; the search could add or remove atoms at those, as if from a reservoir, and the interface energy includes what that gained; had the two crystals been their only source, with pure elements left over, the same cells would give about 0.2 J/m², or less if those elements reacted in turn", "in all of its cells the two crystals have mixed, so the interface isn't abrupt: the barrier there is that of the mixed layer found, and not of the contact's own crystal and face, and the interface energy includes the heat of that reaction, as far as this thin cell and short search let it go"]}, "run_times": ["structure search with the learned potential PET-MAD, 2 runs (102 to 164 atoms): 656 to 1,063 s each on 16 vCPUs (AMD EPYC).", "r²SCAN relaxation in our DFT code, 2 runs (102 to 164 atoms): 70 to 132 s each on 16 vCPUs (AMD EPYC).", "r²SCAN single point in our DFT code (102 atoms): 209 s on 16 vCPUs (AMD EPYC).", "r²SCAN single point in our DFT code (164 atoms): 215 s on 16 vCPUs (AMD EPYC)."]}